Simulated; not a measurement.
{"formula": "PF5", "space_group": "P6_3/mmc", "property": "spin–orbit splittings at the band edges", "method": {"name": "r²SCAN with spin–orbit coupling", "program": "dft", "known_error": "In our tests on 11 semiconductors with no atom heavier than tellurium, r²SCAN's split-off energies were typically 5% under the measured ones (in Carrier and Wei, arXiv:cond-mat/0403409), while its gaps are usually too narrow, and its spin splittings have had only one test against measurement (Sakano et al., arXiv:1205.3005)."}, "notes": ["The bands, and so the gap, were made self-consistent with spin–orbit coupling, with no atom moved.", "The crystal has an inversion, which with time reversal keeps every level twofold, so no band's spins are split.", "The remaining notes are on the crystal's structure and ground state.", "In a crystal of molecules, the gap in r²SCAN+rVV10 was typically 35 to 45% narrower than by G₀W₀ in our tests."], "caution": "The crystal's structure or ground state is in some doubt; see the notes after the results.", "structure": {"cell": {"a": 5.397, "c": 5.934}, "sites": [["P", "2c", "1/3", "2/3", 0.25], ["F", "4f", "1/3", "2/3", 0.5186], ["F", "6h", 0.169, 0.338, 0.25]], "relaxed_in": "r²SCAN+rVV10", "starting_structure": "a calculated one from the Materials Project"}, "values": {"r²SCAN_gap_without_the_coupling_eV": 8.58, "r²SCAN_gap_with_the_coupling_eV": 8.56, "valence_top_at": "Γ", "conduction_bottom_at": "Γ", "valence_spin_splitting_meV": 0, "valence_spin_splitting_coefficient_α_eV_Å": 0, "conduction_spin_splitting_meV": 0, "conduction_spin_splitting_coefficient_α_eV_Å": 0}, "ground_state": {"method": "r²SCAN+rVV10", "program": "dft", "energy_above_hull_meV_per_atom": 0, "magnetic_order": "none"}, "notes_on_the_results": {"notes": ["Without the coupling, neither edge is a threefold level that lies clear of the other bands, so no split-off energy is given.", "The remaining notes are on the crystal's structure and ground state.", "Learned potentials relaxed some other structures of this formula and put them higher, and DFT didn't calculate them, so one may still be lower."]}, "run_times": {"this_property": ["r²SCAN single point, 2 runs (12 atoms): 6 s (100 k-points) and 9 s (7×7×7 k-mesh) on 4 vCPUs (AMD EPYC).", "r²SCAN single point with band energies, 2 runs (12 atoms, 100 k-points): 6 s (bands at 3 k-points) and 9 s (bands at 58 k-points) on 4 vCPUs (AMD EPYC).", "r²SCAN+SOC single point with band energies (12 atoms, 100 k-points, with a search for the band edges over many further k-points): 6 s on 16 vCPUs (AMD EPYC).", "Together these used 3.6 vCPU-minutes."]}}